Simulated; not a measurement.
{"formula": "InCr5S8", "space_group": "P1", "property": "phonon spectrum", "method": {"name": "harmonic phonons by finite displacements in r²SCAN", "program": "Our DFT code for the forces and phonopy 4.13 for the interpolation, with our own scripts for the force constants and sums", "known_error": "In our tests of r²SCAN, 11 of 136 crystals with a measured structure had an imaginary mode, and in 7 crystals whose lowest mode was at 20i to 73i cm⁻¹, VASP's lay within 9 cm⁻¹ of it."}, "notes": ["The force constants are from frozen waves at 8 distinct wavevectors, on a superlattice that is at least 6 Å across.", "The LO–TO splitting is from Born charges and ε∞ found by perturbation theory in our DFT code with PBEsol+U, on the crystal as relaxed in PBEsol+U, with a U of 2.8 eV on Cr, so the longitudinal modes and the highest frequency are less sure than the rest.", "The optical frequencies at Γ are without the shift of the longitudinal modes.", "The zone's boundary is listed only where a wave doubles the cell.", "The dispersion's lines are in the reciprocal axes of the conventional cell, and run from Γ up to the wave that doubles the primitive cell. A point with * is interpolated, which is least sure for the lowest branches, and can make a real mode imaginary. At ζ = 0 the longitudinal modes have their shift for that direction. On a superlattice under 10 Å across, a low mode with * can be off by half or more, as one was in our test of HfVGe.", "A negative frequency is an imaginary one.", "Wavevectors q are in the reciprocal axes of the conventional cell.", "The remaining notes are on the crystal's structure and ground state.", "r²SCAN can choose the wrong magnetic order, or give one to a crystal that really has none."], "caution": "Some of these results are doubtful; see the notes after them.", "structure": {"cell": {"a": 3.415, "b": 8.715, "c": 9.117, "alpha": 75.19, "beta": 79.32, "gamma": 89.78}, "sites": [["In", "1a", 0, 0, 0], ["Cr", "1a", 0.2699, 0.4996, 0.9998], ["Cr", "1a", 0.5504, 0.1656, 0.411], ["Cr", "1a", 0.5953, 0.5172, 0.3166], ["Cr", "1a", 0.9054, 0.482, 0.6835], ["Cr", "1a", 0.9489, 0.8335, 0.589], ["S", "1a", 0.0134, 0.3421, 0.4802], ["S", "1a", 0.086, 0.0107, 0.3397], ["S", "1a", 0.1656, 0.6711, 0.1706], ["S", "1a", 0.3355, 0.3279, 0.8293], ["S", "1a", 0.4127, 0.9886, 0.6603], ["S", "1a", 0.486, 0.657, 0.5198], ["S", "1a", 0.6924, 0.3446, 0.1524], ["S", "1a", 0.8405, 0.6546, 0.8474]], "relaxed_in": "r²SCAN", "starting_structure": "a calculated one from the Materials Project"}, "values": {"has_imaginary_modes": true, "most_imaginary_frequency_cm-1": -26, "most_imaginary_at": "q = (1/2, 0, 0)", "highest_frequency_cm-1": 396, "optical_frequencies_at_gamma_cm-1": [24, 34, 54, 100, 110, 120, 126, 145, 148, 154, 159, 181, 186, 201, 217, 256, 259, 263, 263, 280, 287, 298, 304, 307, 308, 310, 313, 317, 320, 322, 335, 339, 341, 355, 356, 365, 369, 378, 387], "highest_longitudinal_frequency_at_gamma_cm-1": 392, "frequencies_at_zone_boundary_cm-1": {"q = (1/2, 0, 0)": [-26, 33, 66, 134, 138, 144, 145, 152, 152, 161, 164, 176, 179, 188, 197, 208, 213, 215, 238, 240, 261, 281, 286, 294, 300, 301, 303, 306, 310, 312, 316, 321, 321, 324, 327, 331, 337, 340, 341, 346, 351, 362], "q = (1/2, 1/2, 0)": [-26, 35, 65, 134, 140, 142, 146, 153, 158, 160, 167, 169, 181, 186, 191, 203, 211, 225, 239, 241, 263, 280, 284, 296, 299, 299, 303, 309, 311, 312, 314, 320, 323, 325, 328, 333, 337, 340, 343, 346, 347, 361], "q = (1/2, 0, 1/2)": [-25, 33, 66, 135, 139, 143, 146, 152, 154, 160, 162, 175, 178, 188, 197, 200, 213, 223, 236, 242, 261, 281, 285, 296, 299, 300, 302, 305, 310, 315, 317, 320, 323, 325, 327, 330, 337, 340, 342, 345, 351, 362], "q = (1/2, 1/2, 1/2)": [-25, 35, 65, 133, 138, 143, 143, 154, 159, 160, 166, 173, 180, 184, 192, 210, 213, 216, 237, 242, 263, 281, 282, 296, 296, 302, 303, 309, 311, 312, 315, 320, 323, 325, 328, 335, 337, 340, 342, 345, 347, 361], "q = (0, 1/2, 0)": [20, 30, 43, 50, 57, 82, 92, 98, 107, 133, 139, 141, 145, 154, 184, 188, 201, 224, 252, 256, 264, 275, 281, 285, 301, 303, 305, 307, 311, 314, 317, 322, 323, 342, 344, 347, 348, 359, 368, 368, 375, 396], "q = (0, 1/2, 1/2)": [28, 30, 49, 51, 58, 89, 93, 102, 108, 113, 115, 154, 157, 161, 180, 192, 207, 214, 255, 263, 264, 269, 272, 281, 298, 300, 305, 311, 312, 318, 320, 324, 333, 336, 338, 350, 358, 360, 362, 370, 374, 385], "q = (0, 0, 1/2)": [30, 36, 48, 50, 62, 78, 93, 98, 113, 126, 135, 146, 152, 160, 168, 176, 205, 230, 255, 259, 262, 269, 276, 281, 299, 301, 308, 309, 314, 318, 320, 322, 329, 334, 344, 345, 353, 361, 362, 362, 386, 393]}, "dispersion_cm-1": {"(ζ, 0, 0)": {"ζ = 0": [0, 0, 0, 24, 38, 54, 100, 111, 120, 126, 145, 148, 154, 159, 181, 185, 201, 217, 259, 260, 263, 263, 280, 287, 298, 304, 307, 308, 310, 316, 317, 320, 332, 335, 339, 341, 355, 361, 367, 372, 378, 387], "ζ = 1/4*": [-17, 37, 52, 82, 90, 125, 130, 131, 142, 152, 156, 165, 168, 177, 186, 189, 206, 216, 240, 252, 265, 272, 279, 290, 300, 303, 305, 308, 312, 317, 323, 325, 328, 330, 332, 337, 342, 346, 351, 356, 364, 377], "ζ = 1/2": [-26, 33, 66, 134, 138, 144, 145, 152, 152, 161, 164, 176, 179, 188, 197, 208, 213, 215, 238, 240, 261, 281, 286, 294, 300, 301, 303, 306, 310, 312, 316, 321, 321, 324, 327, 331, 337, 340, 341, 346, 351, 362]}, "(0, ζ, 0)": {"ζ = 0": [0, 0, 0, 24, 34, 65, 100, 110, 120, 126, 145, 148, 154, 162, 181, 186, 202, 217, 256, 259, 263, 267, 281, 287, 298, 304, 307, 308, 310, 313, 317, 322, 324, 335, 341, 348, 355, 356, 365, 369, 378, 391], "ζ = 1/4*": [19, 26, 33, 36, 50, 65, 96, 100, 121, 129, 142, 145, 152, 155, 185, 187, 198, 222, 255, 257, 263, 271, 281, 286, 299, 303, 307, 308, 309, 314, 317, 322, 324, 338, 342, 348, 353, 359, 362, 369, 377, 394], "ζ = 1/2": [20, 30, 43, 50, 57, 82, 92, 98, 107, 133, 139, 141, 145, 154, 184, 188, 201, 224, 252, 256, 264, 275, 281, 285, 301, 303, 305, 307, 311, 314, 317, 322, 323, 342, 344, 347, 348, 359, 368, 368, 375, 396]}, "(0, 0, ζ)": {"ζ = 0": [0, 0, 0, 34, 40, 57, 102, 110, 120, 126, 145, 148, 154, 159, 181, 186, 201, 217, 256, 259, 263, 264, 280, 287, 298, 304, 308, 309, 310, 313, 317, 320, 322, 335, 341, 342, 356, 363, 365, 373, 378, 390], "ζ = 1/4*": [26, 28, 37, 41, 53, 62, 96, 99, 123, 128, 144, 147, 152, 158, 171, 181, 204, 224, 256, 261, 262, 265, 280, 283, 297, 304, 307, 309, 314, 317, 319, 321, 323, 334, 342, 344, 355, 362, 364, 367, 383, 392], "ζ = 1/2": [30, 36, 48, 50, 62, 78, 93, 98, 113, 126, 135, 146, 152, 160, 168, 176, 205, 230, 255, 259, 262, 269, 276, 281, 299, 301, 308, 309, 314, 318, 320, 322, 329, 334, 344, 345, 353, 361, 362, 362, 386, 393]}}, "density_of_states": {"bin_width_cm-1": 20, "percent_of_modes": [1, 3, 3, 2, 2, 3, 5, 8, 6, 5, 5, 2, 4, 6, 6, 13, 14, 8, 5, 1], "percent_imaginary": 1.5}, "mean_frequency_cm-1": null, "zero_point_energy_meV_per_atom": null, "vibrational_entropy_J_per_K_mol_atoms": null, "isochoric_heat_capacity_J_per_K_mol_atoms": null}, "ground_state": {"method": "r²SCAN", "program": "our DFT code", "energy_above_hull_meV_per_atom": 0, "magnetic_order": "antiferromagnetic"}, "notes_on_the_results": {"notes": ["There are imaginary modes at 4 of the 8 wavevectors that were calculated. The lowest calculated mode is 26i cm⁻¹ at q = (1/2, 0, 0). It has 100% of its kinetic energy on In, and moves the atoms mostly along c. In moves furthest. So the crystal would distort at 0 K, unless zero-point motion prevents it. Heat can make such a structure stable, which harmonic phonons can't show.", "The sums over the modes don't count as values, since they need every mode to be real. With every imaginary mode, which is 1.5% of all, taken as a real one of the same size, the sums over the zone give a mean frequency of 237 cm⁻¹, a zero-point energy of 44.1 meV per atom, and at 298 K an entropy of 27.0 and a heat capacity of 22.1 J/(K·mol of atoms).", "The forces are those of its calculated antiferromagnetic order at 0 K.", "The remaining notes are on the crystal's structure and ground state.", "The crystal's structure is within 0.1 Å of space group C2.", "The crystal's relaxation began in space group Cm with 14 atoms in the primitive cell, and didn't keep that symmetry.", "In rougher runs, whose k-points may differ, another magnetic order lies only 1.4 meV per Cr above the one that is given, and has a gap in r²SCAN that is about 0.4 eV narrower.", "Without a U, the gap in r²SCAN of a compound with moments on an open d shell can be several times too narrow."]}, "run_times": {"this_property": ["Our DFT code, r²SCAN single point, 379 runs (spin-polarised): from 36 s (28 atoms, 64 k-points) to 5.3 min (56 atoms, 32 k-points) on 16 vCPUs, summing to 11 h.", "Our DFT code, PBEsol+U single point, 2 runs (28 atoms, spin-polarised): 17 s (24 k-points) and 65 s (96 k-points) on 16 vCPUs (AMD EPYC).", "Our DFT code, PBEsol+U relaxation, 2 runs (28 atoms, spin-polarised): 57 s (84 k-points, 2 steps) and 58 s (48 k-points, 7 steps) on 16 vCPUs (AMD EPYC).", "Our DFT code, PBEsol+U single point with band energies, 3 runs (28 atoms, 84 k-points, spin-polarised): from 41 s (bands at 15 k-points) to 2.2 min (bands at 155 k-points) on 16 vCPUs (AMD EPYC), summing to 4.1 min.", "Our DFT code, PBEsol+U DFPT permittivity and Born charges with their ground state (28 atoms, 48 k-points, further k-points of its own for the field's response, spin-polarised): 4.3 min on 16 vCPUs (AMD EPYC).", "phonopy, phonon spectrum and thermal properties from given force constants (14 atoms): 6 s on 4 vCPUs (AMD EPYC).", "phonopy, phonon density of states from given force constants (14 atoms): 4 s on 4 vCPUs (AMD EPYC).", "phonopy, phonon dispersion from given force constants (14 atoms): 2 s on 4 vCPUs (AMD EPYC).", "Together these used 180 vCPU-hours."]}}